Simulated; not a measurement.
{"formula": "Rb2AgPdF6", "space_group": "Fm-3m", "property": "electric field gradients and quadrupole couplings", "method": {"name": "r²SCAN", "program": "dft", "known_error": "In our tests on 74 crystals, none a known magnet or with a U, 83 quadrupole couplings lay typically 10% from the measured ones, but small ones can be far off, and in four salts with nearly degenerate d orbitals Fe's Mössbauer splittings were mostly 1.6 to 3 times too large."}, "notes": ["The gradients are for atoms at rest. Vzz is the tensor's principal value of largest size.", "The gradients are those of the magnetic state, whose order, uneven filling of the orbitals or slight distortion can give a site a gradient or an asymmetry that the structure's symmetry forbids. Where it makes a site's atoms differ, the largest is given.", "The remaining notes are on the crystal's structure and ground state.", "Without a U, r²SCAN can turn an insulating oxide or halide with moments into a metal.", "r²SCAN can give a metal moments that are too large, or that the real one lacks, and can choose the wrong order."], "caution": "The crystal's structure or ground state is in some doubt; see the notes after the results.", "values": {"sites": {"Rb": {"Vzz_1e21_V_per_m2": 0.0}, "Ag": {"Vzz_1e21_V_per_m2": 0.0}, "Pd": {"Vzz_1e21_V_per_m2": 0.0}, "F": {"Vzz_1e21_V_per_m2": 15.5, "asymmetry": 0.0, "Vzz_axis": "along ⟨100⟩ (along its bonds to Ag and Pd)"}}}, "structure": {"cell": {"a": 8.675}, "sites": [["Rb", "8c", 0.25, 0.25, 0.25], ["Ag", "4a", 0, 0, 0], ["Pd", "4b", 0.5, 0.5, 0.5], ["F", "24e", 0.2616, 0, 0]], "relaxed_in": "r²SCAN", "starting_structure": "a calculated one from the Materials Project"}, "ground_state": {"method": "r²SCAN", "program": "dft", "energy_above_hull_meV_per_atom": 0, "magnetic_order": "ferromagnetic"}, "notes_on_the_results": {"notes": ["Among the atoms of F, Vzz lies along 3 different directions.", "By Löwdin's projections, F's p orbital along the axis of Vzz holds 1.75 electrons, and the two across it 1.97 each on average. These counts move charge from anions to cations, so they compare only between sites with like neighbours, and to about 0.03 electron. In our tests such counts followed large changes of a gradient, but not always those of about 10%.", "The remaining notes are on the crystal's structure and ground state.", "The Pd ions lie on a symmetry axis and, by a rough count from the net moment, may have their d level partly filled. Uniform strains that split it led to no clearly lower state, but no run started from a Jahn–Teller distortion that alternates from ion to ion. So r²SCAN could have missed a gap that needs such a distortion, or an order of the orbitals or charges."]}, "run_times": {"this_property": ["r²SCAN single point with electric field gradients, 2 runs (10 atoms, spin-polarised): 10 s (11×11×11 k-mesh) and 29 s (14×14×14 k-mesh) on 16 vCPUs.", "r²SCAN single point (10 atoms, 8×8×8 k-mesh, spin-polarised): 47 s on 4 vCPUs (Intel Xeon).", "Together these used 14 vCPU-minutes."]}}